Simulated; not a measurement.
{"formula": "La6GeN4", "space_group": "Cmcm", "property": "band gap", "method": {"name": "HSE06, without phonons or spin–orbit coupling", "program": "dft", "known_error": "In our tests HSE06 left no gap in two magnets that are measured to have one of about 1 eV or more."}, "notes": ["The calculation keeps the crystal's symmetry, so it could miss a gap that needs orbitals or charges to order, or atoms to pair.", "The remaining notes are on the crystal's structure and ground state.", "r²SCAN can give a metal moments that are too large, or that the real one lacks, and can choose the wrong order."], "caution": "The crystal's structure or ground state is in some doubt; see the notes after the results.", "values": {"band_gap_eV": 0.0, "sizes_of_the_largest_moments_within_atomic_spheres_μB": {"La": 0.1}}, "structure": {"cell": {"a": 3.84, "b": 12.563, "c": 19.727}, "sites": [["La", "4a", 0, 0, 0], ["La", "4c", 0, 0.1476, 0.25], ["La", "8f", 0, 0.278, 0.5779], ["La", "8f", 0, 0.4573, 0.1492], ["Ge", "4c", 0, 0.8336, 0.25], ["N", "8f", 0, 0.0841, 0.1224], ["N", "8f", 0, 0.3596, 0.0394]], "relaxed_in": "r²SCAN", "starting_structure": "a calculated one from the Alexandria database"}, "ground_state": {"method": "r²SCAN", "program": "dft", "energy_above_hull_meV_per_atom": 19, "band_gap_eV": 0.0, "magnetic_order": "ferromagnetic", "kind_of_order_is_decided_in_this_method": false}, "notes_on_the_results": {"notes": ["Neither spin has a gap at the Fermi level in HSE06.", "The remaining notes are on the crystal's structure and ground state.", "The magnetic order is undecided, since a rougher run with opposed spins, which are slight within the atomic spheres, ended near or below parallel spins and wasn't followed up."]}, "run_times": {"this_property": ["HSE06 single point with band energies (22 atoms, 54 k-points, bands at 11 k-points, spin-polarised): 2.4 min on 32 vCPUs (AMD EPYC)."]}}